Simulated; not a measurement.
{"formula": "Hf2Zr2Co2In5", "space_group": "P2/m", "property": "altermagnetism and spin splitting", "method": {"name": "r²SCAN", "program": "dft", "known_error": "Its classing of a given order agreed with a second analysis for all 137 antiferromagnets in our tests, so it is as sure as the calculated order and structure."}, "notes": ["In the calculated order, spins are opposed in all of the Co–Co pairs at 2.60 Å and in none at 3.24 Å. The real crystal's pattern can be another.", "The values leave out spin–orbit coupling.", "The remaining notes are on the crystal's structure and ground state.", "r²SCAN puts the magnetic metals Cr, Fe and Co too low in energy beside many of their compounds, so one that has been made can seem unstable, most of all where that element is among its competing phases.", "r²SCAN can give a metal moments that are too large, or that the real one lacks, and can choose the wrong order."], "structure": {"cell": {"a": 7.5, "b": 3.243, "c": 9.102, "beta": 94.26}, "sites": [["Hf", "2m", 0.3012, 0, 0.5608], ["Zr", "2m", 0.3162, 0, 0.1534], ["Co", "2n", 0.4249, 0.5, 0.3663], ["In", "1b", 0, 0.5, 0], ["In", "2n", 0.04, 0.5, 0.3332], ["In", "2n", 0.3408, 0.5, 0.8561]], "relaxed_in": "r²SCAN", "starting_structure": "a calculated one, made by putting other elements into a structure from the Materials Project or the Crystallography Open Database and relaxing it with the learned potential PET-OMat"}, "values": {"is_altermagnet": false, "largest_spin_moment_within_a_sphere_μB": 0.98}, "ground_state": {"method": "r²SCAN", "program": "dft", "energy_above_hull_meV_per_atom": 1, "magnetic_order": "antiferromagnetic"}, "notes_on_the_results": {"notes": ["It isn't an altermagnet, since a translation takes one spin's atoms to the other's, which makes the two spins' bands the same at every k-point. None of the orders that were searched is one."]}}